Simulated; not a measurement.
{"series": "A molecule breaks one of a surface atom's bonds (the etchant: HCl; the surface: β-Si₃N₄(0001) with 6.0 Cl and 6.0 NH per nm²; the site: 1; the bond: to *N (a back bond); the atom's end groups: Cl₃; the atom's bonds to the solid: 1; the earlier steps: 2 × HCl)", "what_changes": "the proton's relay", "about": "These values are gathered from the members' own records, and the series may have further members that aren't given here. A pair of members is compared in the methods that have both. The methods disagree on it if two put it in opposite orders, each by more than any stated margin, and it's otherwise too close to tell if one is within that margin. Signs are counted likewise. A percentage is null where the mean size is within the margin. Agreement between methods doesn't show that they're right.", "quantities": [{"quantity": "the barrier from the lowest earlier minimum on the surface to the saddle, in eV", "methods_and_checks": ["Plane-wave PAW DFT on slabs in VASP 6.6.1, with no zero-point terms. A learned potential proposed the structures, r²SCAN+rVV10 converged them, and any other method is a single point on those. Where 17 saddles from the same search were set against experiments, mostly for small molecules on silicon and metals, r²SCAN+rVV10's energy from the gas was off by 0.38 eV on average (70% of their mean size), and too low in 16. Against seven measured activation energies of eliminations from silanes, halodisilanes and germanes in the gas, r²SCAN+rVV10 with zero-point terms was off by 0.18 eV on average (8%), and missed our mark on the changes between like reactions (0.28 eV off, or about 100% of their mean size). On those molecules ωB97M-V (7%) and CCSD(T) (5%) met our marks. The highest step of one atom's removal didn't predict the measured activation energies of eight whole etches of Si and SiO₂, and missed our mark. Three of those, all by halogens or their atoms, had a stage for which no path to a stable product was found, and the other five were off by 0.8 eV on average (about 80%). These checks, and any counts of repeated searches, are from calculations in our DFT code, another code. The quickest 26 of 28 steps that were searched afresh in both codes had the same sort of outcome, though in one a search found only a part of the path. Their r²SCAN+rVV10 barriers and other energies differed by a mean 0.018 eV (under 2%), and by at most 0.05 eV but for two reaction energies (0.13 and 0.28 eV), whose searches probably found different products. The other 2 weren't compared. RPBE has no dispersion term, so can put a state that dispersion binds, as it does a large adsorbed molecule, far too high. The methods' agreement is therefore also counted without it. A value “on a cluster” is a hybrid's on the slab, corrected to the named method on a cluster that is cut from it, and so isn't independent of that hybrid's."], "members": [{"member": "H₂O", "note": "Its own record lists a doubt. Its layer is crowded, and the value includes that strain or its relief.", "r²SCAN+rVV10": 1.45, "CCSD(T) on a cluster": 1.81, "HSE06-D3(BJ)": 1.56, "rev-vdW-DF2": 1.38, "RPBE": 2.04, "ωB97M-V on a cluster": 1.72}, {"member": "none", "note": "Its own record lists a doubt. Its layer is crowded, and the value includes that strain or its relief.", "r²SCAN+rVV10": 1.3, "CCSD(T) on a cluster": 1.52, "HSE06-D3(BJ)": 1.38, "rev-vdW-DF2": 1.2, "RPBE": 1.7, "ωB97M-V on a cluster": 1.49}], "agreement": {"margin": 0.03, "all methods but CCSD(T) on a cluster and RPBE and ωB97M-V on a cluster": {"on_each_member's_sign": {"agree": 2, "disagree": 0}, "on_each_pair's_order": {"agree": 1, "disagree": 0}}, "all methods": {"on_each_member's_sign": {"agree": 2, "disagree": 0}, "on_each_pair's_order": {"agree": 1, "disagree": 0}}, "HSE06-D3(BJ) against r²SCAN+rVV10": {"on_each_member's_sign": {"agree": 2, "disagree": 0}, "on_each_pair's_order": {"agree": 1, "disagree": 0}, "mean_difference": 0.095, "mean_absolute_difference_as_percent_of_the_mean_size": 6.9, "mean_absolute_difference_in_changes_between_members_as_percent_of_their_mean_size": 20.0}, "rev-vdW-DF2 against r²SCAN+rVV10": {"on_each_member's_sign": {"agree": 2, "disagree": 0}, "on_each_pair's_order": {"agree": 1, "disagree": 0}, "mean_difference": -0.085, "mean_absolute_difference_as_percent_of_the_mean_size": 6.2, "mean_absolute_difference_in_changes_between_members_as_percent_of_their_mean_size": 20.0}, "CCSD(T) on a cluster against r²SCAN+rVV10": {"on_each_member's_sign": {"agree": 2, "disagree": 0}, "on_each_pair's_order": {"agree": 1, "disagree": 0}, "mean_difference": 0.29, "mean_absolute_difference_as_percent_of_the_mean_size": 21.1, "mean_absolute_difference_in_changes_between_members_as_percent_of_their_mean_size": 93.3}, "RPBE against r²SCAN+rVV10": {"on_each_member's_sign": {"agree": 2, "disagree": 0}, "on_each_pair's_order": {"agree": 1, "disagree": 0}, "mean_difference": 0.495, "mean_absolute_difference_as_percent_of_the_mean_size": 36.0, "mean_absolute_difference_in_changes_between_members_as_percent_of_their_mean_size": 126.7}, "ωB97M-V on a cluster against r²SCAN+rVV10": {"on_each_member's_sign": {"agree": 2, "disagree": 0}, "on_each_pair's_order": {"agree": 1, "disagree": 0}, "mean_difference": 0.23, "mean_absolute_difference_as_percent_of_the_mean_size": 16.7, "mean_absolute_difference_in_changes_between_members_as_percent_of_their_mean_size": 53.3}}}, {"quantity": "the largest rise on the whole way from the reactants to the products, any desorption included, in eV", "methods_and_checks": ["Plane-wave PAW DFT on slabs in VASP 6.6.1, with no zero-point terms. A learned potential proposed the structures, r²SCAN+rVV10 converged them, and any other method is a single point on those. Where 17 saddles from the same search were set against experiments, mostly for small molecules on silicon and metals, r²SCAN+rVV10's energy from the gas was off by 0.38 eV on average (70% of their mean size), and too low in 16. Against seven measured activation energies of eliminations from silanes, halodisilanes and germanes in the gas, r²SCAN+rVV10 with zero-point terms was off by 0.18 eV on average (8%), and missed our mark on the changes between like reactions (0.28 eV off, or about 100% of their mean size). On those molecules ωB97M-V (7%) and CCSD(T) (5%) met our marks. The highest step of one atom's removal didn't predict the measured activation energies of eight whole etches of Si and SiO₂, and missed our mark. Three of those, all by halogens or their atoms, had a stage for which no path to a stable product was found, and the other five were off by 0.8 eV on average (about 80%). These checks, and any counts of repeated searches, are from calculations in our DFT code, another code. The quickest 26 of 28 steps that were searched afresh in both codes had the same sort of outcome, though in one a search found only a part of the path. Their r²SCAN+rVV10 barriers and other energies differed by a mean 0.018 eV (under 2%), and by at most 0.05 eV but for two reaction energies (0.13 and 0.28 eV), whose searches probably found different products. The other 2 weren't compared. RPBE has no dispersion term, so can put a state that dispersion binds, as it does a large adsorbed molecule, far too high. The methods' agreement is therefore also counted without it. A value “on a cluster” is a hybrid's on the slab, corrected to the named method on a cluster that is cut from it, and so isn't independent of that hybrid's."], "members": [{"member": "H₂O", "note": "Its own record lists a doubt. Its layer is crowded, and the value includes that strain or its relief.", "r²SCAN+rVV10": 1.45, "CCSD(T) on a cluster": 1.81, "HSE06-D3(BJ)": 1.56, "rev-vdW-DF2": 1.38, "RPBE": 2.07, "ωB97M-V on a cluster": 1.72}, {"member": "none", "note": "Its own record lists a doubt. Its layer is crowded, and the value includes that strain or its relief.", "r²SCAN+rVV10": 1.3, "CCSD(T) on a cluster": 1.52, "HSE06-D3(BJ)": 1.38, "rev-vdW-DF2": 1.2, "RPBE": 1.76, "ωB97M-V on a cluster": 1.49}], "agreement": {"margin": 0.03, "all methods but CCSD(T) on a cluster and RPBE and ωB97M-V on a cluster": {"on_each_member's_sign": {"agree": 2, "disagree": 0}, "on_each_pair's_order": {"agree": 1, "disagree": 0}}, "all methods": {"on_each_member's_sign": {"agree": 2, "disagree": 0}, "on_each_pair's_order": {"agree": 1, "disagree": 0}}, "HSE06-D3(BJ) against r²SCAN+rVV10": {"on_each_member's_sign": {"agree": 2, "disagree": 0}, "on_each_pair's_order": {"agree": 1, "disagree": 0}, "mean_difference": 0.095, "mean_absolute_difference_as_percent_of_the_mean_size": 6.9, "mean_absolute_difference_in_changes_between_members_as_percent_of_their_mean_size": 20.0}, "rev-vdW-DF2 against r²SCAN+rVV10": {"on_each_member's_sign": {"agree": 2, "disagree": 0}, "on_each_pair's_order": {"agree": 1, "disagree": 0}, "mean_difference": -0.085, "mean_absolute_difference_as_percent_of_the_mean_size": 6.2, "mean_absolute_difference_in_changes_between_members_as_percent_of_their_mean_size": 20.0}, "CCSD(T) on a cluster against r²SCAN+rVV10": {"on_each_member's_sign": {"agree": 2, "disagree": 0}, "on_each_pair's_order": {"agree": 1, "disagree": 0}, "mean_difference": 0.29, "mean_absolute_difference_as_percent_of_the_mean_size": 21.1, "mean_absolute_difference_in_changes_between_members_as_percent_of_their_mean_size": 93.3}, "RPBE against r²SCAN+rVV10": {"on_each_member's_sign": {"agree": 2, "disagree": 0}, "on_each_pair's_order": {"agree": 1, "disagree": 0}, "mean_difference": 0.54, "mean_absolute_difference_as_percent_of_the_mean_size": 39.3, "mean_absolute_difference_in_changes_between_members_as_percent_of_their_mean_size": 106.7}, "ωB97M-V on a cluster against r²SCAN+rVV10": {"on_each_member's_sign": {"agree": 2, "disagree": 0}, "on_each_pair's_order": {"agree": 1, "disagree": 0}, "mean_difference": 0.23, "mean_absolute_difference_as_percent_of_the_mean_size": 16.7, "mean_absolute_difference_in_changes_between_members_as_percent_of_their_mean_size": 53.3}}}, {"quantity": "the saddle's energy from the gas, in eV", "methods_and_checks": ["Plane-wave PAW DFT on slabs in VASP 6.6.1, with no zero-point terms. A learned potential proposed the structures, r²SCAN+rVV10 converged them, and any other method is a single point on those. Where 17 saddles from the same search were set against experiments, mostly for small molecules on silicon and metals, r²SCAN+rVV10's energy from the gas was off by 0.38 eV on average (70% of their mean size), and too low in 16. Against seven measured activation energies of eliminations from silanes, halodisilanes and germanes in the gas, r²SCAN+rVV10 with zero-point terms was off by 0.18 eV on average (8%), and missed our mark on the changes between like reactions (0.28 eV off, or about 100% of their mean size). On those molecules ωB97M-V (7%) and CCSD(T) (5%) met our marks. The highest step of one atom's removal didn't predict the measured activation energies of eight whole etches of Si and SiO₂, and missed our mark. Three of those, all by halogens or their atoms, had a stage for which no path to a stable product was found, and the other five were off by 0.8 eV on average (about 80%). These checks, and any counts of repeated searches, are from calculations in our DFT code, another code. The quickest 26 of 28 steps that were searched afresh in both codes had the same sort of outcome, though in one a search found only a part of the path. Their r²SCAN+rVV10 barriers and other energies differed by a mean 0.018 eV (under 2%), and by at most 0.05 eV but for two reaction energies (0.13 and 0.28 eV), whose searches probably found different products. The other 2 weren't compared. RPBE has no dispersion term, so can put a state that dispersion binds, as it does a large adsorbed molecule, far too high. The methods' agreement is therefore also counted without it. A value “on a cluster” is a hybrid's on the slab, corrected to the named method on a cluster that is cut from it, and so isn't independent of that hybrid's."], "members": [{"member": "H₂O", "note": "Its own record lists a doubt. Its layer is crowded, and the value includes that strain or its relief.", "r²SCAN+rVV10": 0.77, "CCSD(T) on a cluster": 1.25, "HSE06-D3(BJ)": 0.94, "rev-vdW-DF2": 0.77, "RPBE": 2.07, "ωB97M-V on a cluster": 1.13}, {"member": "none", "note": "Its own record lists a doubt. Its layer is crowded, and the value includes that strain or its relief.", "r²SCAN+rVV10": 1.13, "CCSD(T) on a cluster": 1.35, "HSE06-D3(BJ)": 1.2, "rev-vdW-DF2": 1.04, "RPBE": 1.76, "ωB97M-V on a cluster": 1.32}], "agreement": {"margin": 0.03, "all methods but CCSD(T) on a cluster and RPBE and ωB97M-V on a cluster": {"on_each_member's_sign": {"agree": 2, "disagree": 0}, "on_each_pair's_order": {"agree": 1, "disagree": 0}}, "all methods": {"on_each_member's_sign": {"agree": 2, "disagree": 0}, "on_each_pair's_order": {"agree": 0, "disagree": 1}}, "HSE06-D3(BJ) against r²SCAN+rVV10": {"on_each_member's_sign": {"agree": 2, "disagree": 0}, "on_each_pair's_order": {"agree": 1, "disagree": 0}, "mean_difference": 0.12, "mean_absolute_difference_as_percent_of_the_mean_size": 12.6, "mean_absolute_difference_in_changes_between_members_as_percent_of_their_mean_size": 27.8}, "rev-vdW-DF2 against r²SCAN+rVV10": {"on_each_member's_sign": {"agree": 2, "disagree": 0}, "on_each_pair's_order": {"agree": 1, "disagree": 0}, "mean_difference": -0.045, "mean_absolute_difference_as_percent_of_the_mean_size": 4.7, "mean_absolute_difference_in_changes_between_members_as_percent_of_their_mean_size": 25.0}, "CCSD(T) on a cluster against r²SCAN+rVV10": {"on_each_member's_sign": {"agree": 2, "disagree": 0}, "on_each_pair's_order": {"agree": 1, "disagree": 0}, "mean_difference": 0.35, "mean_absolute_difference_as_percent_of_the_mean_size": 36.8, "mean_absolute_difference_in_changes_between_members_as_percent_of_their_mean_size": 72.2}, "RPBE against r²SCAN+rVV10": {"on_each_member's_sign": {"agree": 2, "disagree": 0}, "on_each_pair's_order": {"agree": 0, "disagree": 1}, "mean_difference": 0.965, "mean_absolute_difference_as_percent_of_the_mean_size": 101.6, "mean_absolute_difference_in_changes_between_members_as_percent_of_their_mean_size": 186.1}, "ωB97M-V on a cluster against r²SCAN+rVV10": {"on_each_member's_sign": {"agree": 2, "disagree": 0}, "on_each_pair's_order": {"agree": 1, "disagree": 0}, "mean_difference": 0.275, "mean_absolute_difference_as_percent_of_the_mean_size": 28.9, "mean_absolute_difference_in_changes_between_members_as_percent_of_their_mean_size": 47.2}}}, {"quantity": "the adsorption energy, in eV", "methods_and_checks": ["Plane-wave PAW DFT on slabs in VASP 6.6.1, with no zero-point terms. A learned potential proposed the structures, r²SCAN+rVV10 converged them, and any other method is a single point on those. Where 17 saddles from the same search were set against experiments, mostly for small molecules on silicon and metals, r²SCAN+rVV10's energy from the gas was off by 0.38 eV on average (70% of their mean size), and too low in 16. Against seven measured activation energies of eliminations from silanes, halodisilanes and germanes in the gas, r²SCAN+rVV10 with zero-point terms was off by 0.18 eV on average (8%), and missed our mark on the changes between like reactions (0.28 eV off, or about 100% of their mean size). On those molecules ωB97M-V (7%) and CCSD(T) (5%) met our marks. The highest step of one atom's removal didn't predict the measured activation energies of eight whole etches of Si and SiO₂, and missed our mark. Three of those, all by halogens or their atoms, had a stage for which no path to a stable product was found, and the other five were off by 0.8 eV on average (about 80%). These checks, and any counts of repeated searches, are from calculations in our DFT code, another code. The quickest 26 of 28 steps that were searched afresh in both codes had the same sort of outcome, though in one a search found only a part of the path. Their r²SCAN+rVV10 barriers and other energies differed by a mean 0.018 eV (under 2%), and by at most 0.05 eV but for two reaction energies (0.13 and 0.28 eV), whose searches probably found different products. The other 2 weren't compared. RPBE has no dispersion term, so can put a state that dispersion binds, as it does a large adsorbed molecule, far too high. The methods' agreement is therefore also counted without it. A value “on a cluster” is a hybrid's on the slab, corrected to the named method on a cluster that is cut from it, and so isn't independent of that hybrid's."], "members": [{"member": "H₂O", "note": "Its own record lists a doubt. Its layer is crowded, and the value includes that strain or its relief.", "r²SCAN+rVV10": -0.68, "CCSD(T) on a cluster": -0.56, "HSE06-D3(BJ)": -0.63, "rev-vdW-DF2": -0.61, "RPBE": 0.03, "ωB97M-V on a cluster": -0.59}, {"member": "none", "note": "Its own record lists a doubt. Its layer is crowded, and the value includes that strain or its relief.", "r²SCAN+rVV10": -0.16, "CCSD(T) on a cluster": -0.16, "HSE06-D3(BJ)": -0.19, "rev-vdW-DF2": -0.16, "RPBE": 0.06, "ωB97M-V on a cluster": -0.17}], "agreement": {"margin": 0.03, "all methods but CCSD(T) on a cluster and RPBE and ωB97M-V on a cluster": {"on_each_member's_sign": {"agree": 2, "disagree": 0}, "on_each_pair's_order": {"agree": 1, "disagree": 0}}, "all methods": {"on_each_member's_sign": {"agree": 0, "disagree": 1, "too_close_to_tell": 1}, "on_each_pair's_order": {"agree": 0, "disagree": 0, "too_close_to_tell": 1}}, "HSE06-D3(BJ) against r²SCAN+rVV10": {"on_each_member's_sign": {"agree": 2, "disagree": 0}, "on_each_pair's_order": {"agree": 1, "disagree": 0}, "mean_difference": 0.01, "mean_absolute_difference_as_percent_of_the_mean_size": 9.5, "mean_absolute_difference_in_changes_between_members_as_percent_of_their_mean_size": 15.4}, "rev-vdW-DF2 against r²SCAN+rVV10": {"on_each_member's_sign": {"agree": 2, "disagree": 0}, "on_each_pair's_order": {"agree": 1, "disagree": 0}, "mean_difference": 0.035, "mean_absolute_difference_as_percent_of_the_mean_size": 8.3, "mean_absolute_difference_in_changes_between_members_as_percent_of_their_mean_size": 13.5}, "CCSD(T) on a cluster against r²SCAN+rVV10": {"on_each_member's_sign": {"agree": 2, "disagree": 0}, "on_each_pair's_order": {"agree": 1, "disagree": 0}, "mean_difference": 0.06, "mean_absolute_difference_as_percent_of_the_mean_size": 14.3, "mean_absolute_difference_in_changes_between_members_as_percent_of_their_mean_size": 23.1}, "RPBE against r²SCAN+rVV10": {"on_each_member's_sign": {"agree": 0, "disagree": 1, "too_close_to_tell": 1}, "on_each_pair's_order": {"agree": 0, "disagree": 0, "too_close_to_tell": 1}, "mean_difference": 0.465, "mean_absolute_difference_as_percent_of_the_mean_size": 110.7, "mean_absolute_difference_in_changes_between_members_as_percent_of_their_mean_size": 94.2}, "ωB97M-V on a cluster against r²SCAN+rVV10": {"on_each_member's_sign": {"agree": 2, "disagree": 0}, "on_each_pair's_order": {"agree": 1, "disagree": 0}, "mean_difference": 0.04, "mean_absolute_difference_as_percent_of_the_mean_size": 11.9, "mean_absolute_difference_in_changes_between_members_as_percent_of_their_mean_size": 19.2}}}, {"quantity": "the reaction energy, in eV", "methods_and_checks": ["Plane-wave PAW DFT on slabs in VASP 6.6.1, with no zero-point terms. A learned potential proposed the structures, r²SCAN+rVV10 converged them, and any other method is a single point on those. Where 17 saddles from the same search were set against experiments, mostly for small molecules on silicon and metals, r²SCAN+rVV10's energy from the gas was off by 0.38 eV on average (70% of their mean size), and too low in 16. Against seven measured activation energies of eliminations from silanes, halodisilanes and germanes in the gas, r²SCAN+rVV10 with zero-point terms was off by 0.18 eV on average (8%), and missed our mark on the changes between like reactions (0.28 eV off, or about 100% of their mean size). On those molecules ωB97M-V (7%) and CCSD(T) (5%) met our marks. The highest step of one atom's removal didn't predict the measured activation energies of eight whole etches of Si and SiO₂, and missed our mark. Three of those, all by halogens or their atoms, had a stage for which no path to a stable product was found, and the other five were off by 0.8 eV on average (about 80%). These checks, and any counts of repeated searches, are from calculations in our DFT code, another code. The quickest 26 of 28 steps that were searched afresh in both codes had the same sort of outcome, though in one a search found only a part of the path. Their r²SCAN+rVV10 barriers and other energies differed by a mean 0.018 eV (under 2%), and by at most 0.05 eV but for two reaction energies (0.13 and 0.28 eV), whose searches probably found different products. The other 2 weren't compared. RPBE has no dispersion term, so can put a state that dispersion binds, as it does a large adsorbed molecule, far too high. The methods' agreement is therefore also counted without it. A value “on a cluster” is a hybrid's on the slab, corrected to the named method on a cluster that is cut from it, and so isn't independent of that hybrid's. A relay comes back unchanged, so it can't change this energy. Any differences here only show which forms of the surface and the product each case's search found."], "members": [{"member": "H₂O", "note": "Its own record lists a doubt. Its layer is crowded, and the value includes that strain or its relief.", "r²SCAN+rVV10": -1.07, "CCSD(T) on a cluster": -0.87, "HSE06-D3(BJ)": -0.91, "rev-vdW-DF2": -0.97, "RPBE": -1.97, "ωB97M-V on a cluster": -0.9}, {"member": "none", "note": "Its own record lists a doubt. Its layer is crowded, and the value includes that strain or its relief.", "r²SCAN+rVV10": -1.07, "CCSD(T) on a cluster": -0.87, "HSE06-D3(BJ)": -0.91, "rev-vdW-DF2": -0.97, "RPBE": -1.97, "ωB97M-V on a cluster": -0.89}], "agreement": {"margin": 0.03, "all methods but CCSD(T) on a cluster and RPBE and ωB97M-V on a cluster": {"on_each_member's_sign": {"agree": 2, "disagree": 0}, "on_each_pair's_order": {"agree": 0, "disagree": 0, "too_close_to_tell": 1}}, "all methods": {"on_each_member's_sign": {"agree": 2, "disagree": 0}, "on_each_pair's_order": {"agree": 0, "disagree": 0, "too_close_to_tell": 1}}, "HSE06-D3(BJ) against r²SCAN+rVV10": {"on_each_member's_sign": {"agree": 2, "disagree": 0}, "on_each_pair's_order": {"agree": 0, "disagree": 0, "too_close_to_tell": 1}, "mean_difference": 0.16, "mean_absolute_difference_as_percent_of_the_mean_size": 15.0, "mean_absolute_difference_in_changes_between_members_as_percent_of_their_mean_size": null}, "rev-vdW-DF2 against r²SCAN+rVV10": {"on_each_member's_sign": {"agree": 2, "disagree": 0}, "on_each_pair's_order": {"agree": 0, "disagree": 0, "too_close_to_tell": 1}, "mean_difference": 0.1, "mean_absolute_difference_as_percent_of_the_mean_size": 9.3, "mean_absolute_difference_in_changes_between_members_as_percent_of_their_mean_size": null}, "CCSD(T) on a cluster against r²SCAN+rVV10": {"on_each_member's_sign": {"agree": 2, "disagree": 0}, "on_each_pair's_order": {"agree": 0, "disagree": 0, "too_close_to_tell": 1}, "mean_difference": 0.2, "mean_absolute_difference_as_percent_of_the_mean_size": 18.7, "mean_absolute_difference_in_changes_between_members_as_percent_of_their_mean_size": null}, "RPBE against r²SCAN+rVV10": {"on_each_member's_sign": {"agree": 2, "disagree": 0}, "on_each_pair's_order": {"agree": 0, "disagree": 0, "too_close_to_tell": 1}, "mean_difference": -0.9, "mean_absolute_difference_as_percent_of_the_mean_size": 84.1, "mean_absolute_difference_in_changes_between_members_as_percent_of_their_mean_size": null}, "ωB97M-V on a cluster against r²SCAN+rVV10": {"on_each_member's_sign": {"agree": 2, "disagree": 0}, "on_each_pair's_order": {"agree": 0, "disagree": 0, "too_close_to_tell": 1}, "mean_difference": 0.175, "mean_absolute_difference_as_percent_of_the_mean_size": 16.4, "mean_absolute_difference_in_changes_between_members_as_percent_of_their_mean_size": null}}}]}